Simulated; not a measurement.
{"step": "Ti(HI)NI2* → TiNI2* + HI*", "face": "TiN(100)", "about": "Part of a network of reactions for the thermal atomic layer deposition of TiN on itself. The slab was cut from the crystal at rev-vdW-DF2's lattice (a = 4.230 Å), and is 6.4 Å thick, with its lowest 50% of atoms held and N and Ti outermost. In rev-vdW-DF2 it had the lowest surface energy of 6 endings with the film's own formula, of 6 low-index faces that aren't polar, each in its smallest cell. In rev-vdW-DF2's tests of this slab with Cl, CO and an adatom, a finer k-mesh than the energies' moved an energy of adsorption by up to 0.03 eV (1.4%), a wider cell (where the site was the same) by 0.010 eV (0.5%), and more held layers by 0.12 eV (6.2%), where the percentages are of those energies' mean size. Its low work function can bring the program's warning of density in the vacuum, but 7.5 Å more vacuum moved the energies of NH₃, NH₂ and Br by under 0.001 eV (0.1% of their binding). Vibrations are taken on a rigid slab, so by the reduced mass the stretch of a bond to one of its N, other than H's, can be a quarter or more too low.", "method": "Plane-wave PAW DFT in our DFT code. rev-vdW-DF2 made the structures and vibrations, from starts that learned potentials proposed, and r²SCAN+rVV10, optB88-vdW and RPBE are single points on those structures. optB88-vdW is close kin to rev-vdW-DF2, so their agreement shows little, and RPBE has no dispersion, so it binds large fragments too weakly. A star marks what is adsorbed. Each fragment is alone in its cell on a clean face, where a film that grows is crowded and rough. Energies are electronic, with no zero-point energy unless they say so. The slab is Ti48N48, with its lowest 48 atoms held, in a cell of 1.07 nm² by 25 Å, with a dipole correction. Its k-mesh is 2×2 shifted for structures and 3×3 for energies, which are extrapolated from a Gaussian smearing of 0.2 eV. Each energy had a search for lower electronic states. rev-vdW-DF2's also tested for a magnet, and the other methods have spin only where it found one. Wavenumbers are with the slab held still, so by the reduced mass the stretch of a bond to one of its atoms is too low, by up to about half where that atom is much the lighter. Reactants and products are each at their lowest found, and apart, from runs that aren't among those timed here. Atoms count as bonded within 1.22 times the sum of their covalent radii plus 0.1 Å, and hollows of different stacking aren't told apart.", "search": "The learned potential PET-MAD began 18 scans and 40 guesses with the bonds half made, and refined the lowest, which it also tried at 24 other places. DFT tried 1 of the lowest paths, and a lower one may exist. Moves between sites and conformers are taken to be faster than the step. One calculator jumped between all these structures, which is the likely cause of any warning on its trajectory's energy.", "known_errors": ["Against 15 barriers of small molecules on Ru, Rh, Ir and NiAl, derived from measurements (three are those of functionals that match molecular beams, one of them RPBE), the mean absolute error was 0.41 eV (46% of the mean size) in rev-vdW-DF2, 0.50 (55%) in r²SCAN+rVV10, 0.35 (39%) in optB88-vdW and 0.16 (18%) in RPBE. On average rev-vdW-DF2 put the 7 from the gas 0.56 eV (77%) too low, the 5 splittings on the surface 0.29 eV (31%) too low and the 3 recombinations 0.28 eV (22%) too high. In rev-vdW-DF2, 29 differences between them of over 0.2 eV (0.87 on average) were 58% off, and 86% had the right sign. So rev-vdW-DF2 missed our pass mark (0.2 eV and 25%, with differences under 50% off and 85% right in sign). RPBE met it. Trends between faces are barely tested. No measured case had a halogen, a precursor or a large ligand, or was on Mo or a silicide.", "In all 26 whole reactions that were checked against tabulated enthalpies (of metal halides, carbonyls and RuO₄), all four methods put the way from the gaseous precursor to the film too far uphill, by a mean 1.6 to 1.9 eV a molecule (47% to 57% of the mean size). Their spread doesn't show this error, and how it's shared among the steps is unknown.", "A random 162 steps were searched again on PET-MAD alone, about three times as hard and from another seed. In rev-vdW-DF2 its top was over 0.1 eV lower (about 14% of a typical barrier) in 24, and that much higher in 11. Only 10 of the lower ones were converged saddles that lead to the products, and those were at most 0.5 eV lower.", "As a test of the program alone, VASP made r²SCAN+rVV10 single points on the same structures for 1099 steps of smaller fragments without spin. Its barriers differed from our DFT code's by a mean 0.004 eV (0.6% of their mean size), and by at most 0.03."], "outcome": "The top is a saddle that was converged on DFT's forces, with a negative curvature along its mode. DFT relaxations from its two sides gave the structures before and after it. Those could stop at 0.05 eV/Å, so either may be a shelf and no true minimum.", "top_above_the_reactants_eV": {"optB88-vdW": 0.21, "RPBE": 0.2}, "reaction_energy_eV": {"rev-vdW-DF2": 0.08, "r²SCAN+rVV10": 0.09, "optB88-vdW": 0.09, "RPBE": -0.09, "range": "0.18 eV, of values near zero (0.01 eV without RPBE)", "signs": "differ, but only by RPBE's"}, "rates": {"about": "By transition-state theory, at kT/h over the highest in free energy of the top and the two sides, with no tunnelling, diffusion or count of equivalent paths. Where two fragments meet, a constant is per site, and is to be multiplied by both coverages. The adsorbate's atoms vibrate harmonically on a rigid slab, with imaginary modes and those under 50 cm⁻¹ raised to that, which understates the entropy of what is loosely bound.", "°C": [200, 300, 400], "forward": {"rev-vdW-DF2_zero_point_change_to_the_top_eV": -0.01, "rev-vdW-DF2_prefactor_over_the_top_at_300_°C_per_s": "2.2e+12", "log10_rate_constant_per_s": {"rev-vdW-DF2": [10.1, 10.5, 10.8], "r²SCAN+rVV10": [10.1, 10.5, 10.8], "optB88-vdW": [10.2, 10.6, 10.9], "RPBE": [10.3, 10.6, 10.9], "range": [0.2, 0.1, 0.1], "range_without_RPBE": [0.1, 0.1, 0.1]}}, "backward": {"rev-vdW-DF2_zero_point_change_to_the_top_eV": 0.0, "rev-vdW-DF2_prefactor_over_the_top_at_300_°C_per_s": "1.4e+12", "log10_rate_constant_per_s": {"rev-vdW-DF2": [10.7, 11.0, 11.2], "r²SCAN+rVV10": [10.8, 11.0, 11.2], "optB88-vdW": [10.9, 11.1, 11.3], "RPBE": [9.0, 9.6, 10.0], "range": [1.9, 1.5, 1.3], "range_without_RPBE": [0.2, 0.1, 0.1]}}}, "in_rev-vdW-DF2": {"apart": {"Ti(HI)NI2*": "Ti to 1 N and 4 Ti; I to 1 Ti (×3); N to 1 Ti", "TiNI2*": "Ti to 1 N and 4 Ti; I to 1 Ti (×2); N to 1 Ti", "HI*": "I to 1 Ti"}, "along_the_path": {"before": {"eV_against_the_top_on_the_structures_mesh": -0.06, "parting_Ti1–I2_Å": 2.89, "bonded": "Ti to 1 N and 4 Ti; I to 1 Ti (×3); N to 1 Ti"}, "top": {"eV_against_the_top_on_the_structures_mesh": 0.0, "parting_Ti1–I2_Å": 3.52, "bonded": "Ti to 1 N and 4 Ti; I to 1 Ti (×2); N to 1 Ti"}, "after": {"eV_against_the_top_on_the_structures_mesh": -0.31, "parting_Ti1–I2_Å": 4.87, "bonded": "Ti to 1 N and 4 Ti; I to 1 Ti (×3); N to 1 Ti"}}, "at_the_top": {"bonds_to_the_slab_Å": {"Ti1–N(s)": [1.99], "Ti1–Ti(s)": [2.77, 2.93, 3.19, 3.27], "I4–Ti(s)": [2.98], "I5–Ti(s)": [3.05], "N6–Ti(s)": [1.9]}, "own_bonds_Å": {"I2–H3": 1.66, "Ti1–I4": 2.71, "Ti1–I5": 2.78, "Ti1–N6": 1.75}, "bader_charge_e": -0.77, "bader_charges_e": {"Ti1": 1.6, "I2": 0.09, "H3": -0.08, "I4": -0.56, "I5": -0.61, "N6": -1.21}, "work_function_eV": {"clean": 3.17, "with_it": 4.22}, "d_band_centre_of_the_bonded_atoms_when_clean_eV": 0.79, "largest_move_of_a_slab_atom_Å": 0.36, "wavenumbers_cm-1": "22i 32 35 46 50 53 69 78 98 192 218 258 306 327 364 532 780 2049", "structure_Å": "Ti1 0.00 0.00 2.07; I2 -2.92 -1.71 3.05; H3 -4.49 -1.36 3.46; I4 2.54 0.52 2.86; I5 -1.22 2.33 2.95; N6 -0.08 -1.75 2.06; Ti(s) 0.16 -2.04 0.20; Ti(s) -0.68 2.27 -0.05; Ti(s) 1.94 0.55 -0.06; Ti(s) -2.40 -0.32 -0.13; N(s) -0.22 0.14 0.10"}}, "doubts": ["Some of these results are doubtful; see the notes after them."], "notes_on_the_results": {"doubts": ["Ti(HI)NI2* is 0.16 eV higher in rev-vdW-DF2 in the lowest pose found with no bond past the usual limit."]}, "run_times": ["a search for a fragment's poses with the learned potential PET-MAD (102 atoms): 799 s on 16 vCPUs (Intel Xeon).", "a search for a step's saddles with the learned potential PET-MAD (102 atoms): 980 s on 16 vCPUs (AMD EPYC).", "rev-vdW-DF2 search for a saddle and its ends in our DFT code, with the learned potential PET-MAD choosing the steps (102 atoms): 2,327 s on 16 vCPUs (Intel Xeon).", "rev-vdW-DF2 relaxation of a slab in our DFT code (96 atoms): 72 s on 16 vCPUs (Intel Xeon).", "rev-vdW-DF2 single point on a slab in our DFT code, with a search for lower electronic states, 3 runs (96 to 102 atoms): 53 to 983 s each on 16 vCPUs (AMD EPYC, Intel Xeon).", "r²SCAN+rVV10 single point on a slab in our DFT code, with a search for lower electronic states, 2 runs (96 to 102 atoms): 141 to 188 s each on 16 vCPUs (AMD EPYC).", "optB88-vdW single point on a slab in our DFT code, with a search for lower electronic states, 2 runs (96 to 102 atoms): 53 to 119 s each on 16 vCPUs (AMD EPYC, Intel Xeon).", "RPBE single point on a slab in our DFT code, with a search for lower electronic states, 2 runs (96 to 102 atoms): 125 to 177 s each on 16 vCPUs (Intel Xeon).", "rev-vdW-DF2 force constants of an adsorbate by finite differences in our DFT code (102 atoms): 820 s on 16 vCPUs (Intel Xeon)."]}